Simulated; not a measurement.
{"formula": "Zr2Ru6C", "space_group": "Fm-3m", "property": "Bader charges", "method": {"name": "r²SCAN, with Bader's analysis of the density", "program": "our DFT code", "known_error": "In our tests on over 100 crystals, our DFT code's and VASP's mean charges of an element differed by 0.01 e in the median, and by about 0.3 e at most, in perchlorates, where our DFT code's match a calculation with all the electrons."}, "notes": ["A Bader charge is not an oxidation state: in a salt it's usually smaller, and in an alloy it also counts how the atoms share the space.", "Our own script averages the atoms' charges, and gives any maximum of the density on a bond between two like atoms of a non-metal or metalloid to those atoms.", "Electrons between the atoms, as in an electride, count as an atom's unless the density has a maximum there."], "values": {"mean_charges_e": {"Zr": 1.67, "Ru": -0.41, "C": -0.91}, "mean_basin_volumes_Å3": {"Zr": 12.0, "Ru": 16.0, "C": 7.4}}, "structure": {"cell": {"a": 7.988}, "sites": [["Zr", "8c", 0.25, 0.25, 0.25], ["Ru", "24e", 0.2571, 0, 0], ["C", "4a", 0, 0, 0]], "relaxed_in": "r²SCAN", "starting_structure": "a calculated one, made by putting other elements into a structure from the Materials Project or the Crystallography Open Database and relaxing it with the learned potential PET-OMat"}, "ground_state": {"method": "r²SCAN", "program": "our DFT code", "energy_above_hull_meV_per_atom": 44, "magnetic_order": "none"}, "run_times": {"this_property": ["Our DFT code, r²SCAN single point with Bader charges (9 atoms, 9×9×9 k-mesh): 16 s on 4 vCPUs (AMD EPYC)."]}}